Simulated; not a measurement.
{"property": "energy of a planar fault", "host": "Ge", "host_structure": "diamond-cubic", "fault": "coherent twin boundary on (1 1 1)", "condition": "−3% of normal strain", "series": ["The coherent twin boundary on (1 1 1) in diamond-cubic Ge, by normal strain"], "definition": "The energy is the excess over the perfect crystal, for each unit of the fault's area. The strain lies along the normal, with the plane's lattice held. Every functional's energy is at r²SCAN's constant normal stress, and counts the work done against that, which is most of the strain's effect, so their agreement on it says little.", "method": "r²SCAN, with plane waves and PAW, in a periodic cell of 44 atoms with no vacuum, and two boundaries in its 70 Å. The stacking defines the structure, so none was searched for. The atoms and the cell relaxed along the normal, keeping the threefold symmetry. The plane waves faded out smoothly about a cutoff of 360 eV, with Gaussian smearing of 0.01 eV, and energies are taken to zero width. It was relaxed on 7×7×1 k-points, and its energy is on 12×12×1. The DFT code's search for lower electronic states ran on each final structure, and included magnetic ones. HSE06, PBEsol and LDA repeated it as single points on r²SCAN's structures, at 300, 300 and 300 eV. The structures were scaled by 1.000 for PBEsol and 0.991 for LDA, which brings the pure host to that functional's own volume. HSE06 took the coarser mesh, and its energies add r²SCAN's change from that to the finer one. TASK gave band edges alone. There is no spin–orbit coupling, and no vibration or temperature. Neighbours are listed out to 3.00 Å, or to 1.22 times the nearest one's distance if that is more.", "known_errors": "Against measured intrinsic, I2 and single Shockley faults in 20 semiconductors, the median error was 10% (6 mJ/m²) in r²SCAN, 11% in HSE06, 18% in PBEsol and 29% in LDA. r²SCAN missed by a factor of 1.7 to 4.6 in ZnO, where it was low, and in GaN, InN, BeO, ZnS and ZnSe, where it was high. Other stackings' energies weren't checked. Cells half as long again moved 14 faults' energies by 1.2 mJ/m² (0.5%) on average, and at most by 9 (2.5%). The effect of strain or of carriers hasn't been checked against measurements.", "fault_energy_mJ_per_m2": {"r2SCAN": 46.3, "HSE06": 40.4, "PBEsol": 40.7, "LDA": 41.2}, "agreement": "The methods agree on the sign. They span 5.9, or 14% of their mean size.", "band_edges": {"about": "These are one-electron levels of the repeated cell, with no exciton. Each shift is from the perfect crystal's edge, aligned by the atoms' potentials midway between faults, and a narrowing over the gap means that the bands overlap. r²SCAN looked for the edges at the crystal's valleys and along lines of the plane's zone, and the other functionals took its best k-points, which are in the cell's first two reciprocal vectors. A share is a level's within 4 Å of a fault's middle, where 18% of the atoms lie. A level that the fault binds weakly or repels depends on the faults' spacing. A shift away from the gap comes from the repetition, and a lone fault has none. Against 12 measured falls of an exciton's energy at stacking faults, HSE06's narrowing had a median error of 23% (0.03 eV). It was within 15% for six of seven faults in 4H-SiC and 78% too large for the (4,1) fault, and 31 to 52% too small in GaN, ZnO and GaAs. Other boundaries' levels weren't checked. Cells half as long again moved five narrowings by 0.02 eV (14%) on average, and more than doubled 3C-SiC's, which is polar.", "HSE06": {"perfect_gap_eV": 0.343, "narrowing_eV": 0.052, "last_filled_level": {"shift_eV": -0.004, "share_near_a_fault": 0.18, "k_in_the_plane": [0.0, 0.0]}, "first_empty_level": {"shift_eV": -0.056, "share_near_a_fault": 0.56, "k_in_the_plane": [0.0, 0.0]}}, "TASK": {"perfect_gap_eV": 0.363, "narrowing_eV": 0.048, "last_filled_level": {"shift_eV": -0.006, "share_near_a_fault": 0.19, "k_in_the_plane": [0.0, 0.0]}, "first_empty_level": {"shift_eV": -0.054, "share_near_a_fault": 0.57, "k_in_the_plane": [0.0, 0.0]}}, "agreement_on_the_narrowing": "The methods agree on the sign. They span 0.004, or 8% of their mean size."}, "at_the_fault_r2SCAN": {"energy_for_each_cell_of_the_plane_meV": 40.3, "area_of_that_cell_ang2": 13.95, "on_the_coarser_mesh_mJ_per_m2": 46.2, "expansion_along_the_normal_ang": 0.02, "layers_by_cubic_or_hexagonal_stacking": "ccccchcccccccccchccccc", "nearest_inequivalent_atoms": [{"element": "Ge", "height_ang": -5.16, "stacking": "cubic", "neighbours_ang": "1 Ge at 2.412, 3 Ge at 2.441", "bader_charge_e": 0.0}, {"element": "Ge", "height_ang": -4.4, "stacking": "cubic", "neighbours_ang": "1 Ge at 2.409, 3 Ge at 2.441", "bader_charge_e": 0.0}, {"element": "Ge", "height_ang": -1.99, "stacking": "cubic", "neighbours_ang": "1 Ge at 2.409, 3 Ge at 2.443", "bader_charge_e": 0.0}, {"element": "Ge", "height_ang": -1.22, "stacking": "hexagonal", "neighbours_ang": "1 Ge at 2.432, 3 Ge at 2.443", "bader_charge_e": 0.0}]}, "perfect_crystal_r2SCAN": {"space_group": "Fd-3m (227)", "unstrained_cell_to_which_the_indices_refer": {"a_ang": 5.677, "b_ang": 5.677, "c_ang": 5.677, "alpha": 90.0, "beta": 90.0, "gamma": 90.0}, "bulk_modulus_at_fixed_shape_and_sites_GPa": 72, "unstrained_gap_eV": 0.36, "stress_xx_yy_zz_GPa_tension_positive": [-1.0, -1.0, -5.2], "atoms": [{"element": "Ge", "neighbours_ang": "1 Ge at 2.411, 3 Ge at 2.441", "bader_charge_e": 0.0}]}, "structure_r2SCAN": {"space_group": "P6_3/mmc (194)", "cell_ang": [[4.014, 0.0, 0.0], [2.007, 3.476, 0.0], [0.0, 0.0, 69.98]], "atoms_ang": ["Ge 0.000 0.000 -0.020", "Ge 0.000 0.000 2.392", "Ge 4.014 2.317 3.158", "Ge 4.014 2.317 5.570", "Ge 2.007 1.159 6.337", "Ge 2.007 1.159 8.749", "Ge 0.000 0.000 9.515", "Ge 0.000 0.000 11.927", "Ge 4.014 2.317 12.693", "Ge 4.014 2.317 15.102", "Ge 2.007 1.159 15.875", "Ge 2.007 1.159 18.308", "Ge 4.014 2.317 19.081", "Ge 4.014 2.317 21.490", "Ge 0.000 0.000 22.256", "Ge 0.000 0.000 24.667", "Ge 2.007 1.159 25.434", "Ge 2.007 1.159 27.846", "Ge 4.014 2.317 28.613", "Ge 4.014 2.317 31.024", "Ge 0.000 0.000 31.791", "Ge 0.000 0.000 34.203", "Ge 2.007 1.159 34.970", "Ge 2.007 1.159 37.382", "Ge 4.014 2.317 38.148", "Ge 4.014 2.317 40.560", "Ge 0.000 0.000 41.327", "Ge 0.000 0.000 43.739", "Ge 2.007 1.159 44.505", "Ge 2.007 1.159 46.917", "Ge 4.014 2.317 47.683", "Ge 4.014 2.317 50.092", "Ge 0.000 0.000 50.865", "Ge 0.000 0.000 53.297", "Ge 4.014 2.317 54.070", "Ge 4.014 2.317 56.480", "Ge 2.007 1.159 57.246", "Ge 2.007 1.159 59.657", "Ge 0.000 0.000 60.424", "Ge 0.000 0.000 62.836", "Ge 4.014 2.317 63.602", "Ge 4.014 2.317 66.014", "Ge 2.007 1.159 66.781", "Ge 2.007 1.159 69.193"]}, "run_times": ["r²SCAN relaxation of the perfect crystal, in the DFT code (2 atoms): 8 s on 8 vCPUs (AMD EPYC).", "r²SCAN relaxation of a fault, with single points of it and of the perfect crystal, in the DFT code (44 atoms): 293 s on 16 vCPUs (AMD EPYC).", "HSE06 single points on r²SCAN's structures, in the DFT code (44 atoms): 32 s on one H200.", "PBEsol search for the perfect crystal's volume, in the DFT code (2 atoms): 3 s on 8 vCPUs (AMD EPYC).", "PBEsol single points on r²SCAN's structures, in the DFT code (44 atoms): 111 s on 16 vCPUs (AMD EPYC).", "LDA search for the perfect crystal's volume, in the DFT code (2 atoms): 4 s on 8 vCPUs (AMD EPYC).", "LDA single points on r²SCAN's structures, in the DFT code (44 atoms): 117 s on 16 vCPUs (AMD EPYC).", "TASK single points on r²SCAN's structures, in the DFT code (44 atoms): 323 s on 16 vCPUs (AMD EPYC)."]}